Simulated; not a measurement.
{"formula": "AgNbSe2", "space_group": "P6_3/mmc", "property": "Bader charges", "method": {"name": "r²SCAN, with Bader's analysis of the density", "program": "our DFT code", "known_error": "In our tests on over 100 crystals, our DFT code's and VASP's mean charges of an element differed by 0.01 e in the median, and by about 0.3 e at most, in perchlorates, where our DFT code's match a calculation with all the electrons."}, "notes": ["A Bader charge is not an oxidation state: in a salt it's usually smaller, and in an alloy it also counts how the atoms share the space.", "Our own script averages the atoms' charges, and gives any maximum of the density on a bond between two like atoms of a non-metal or metalloid to those atoms.", "Electrons between the atoms, as in an electride, count as an atom's unless the density has a maximum there.", "The remaining notes are on the crystal's structure and ground state.", "r²SCAN puts Cu's and Ag's filled d levels too high, so such a compound's gap is typically 0.6 to 1.1 eV too narrow, and can close."], "structure": {"cell": {"a": 3.484, "c": 16.585}, "sites": [["Ag", "2a", 0, 0, 0], ["Nb", "2c", "1/3", "2/3", 0.25], ["Se", "4e", 0, 0, 0.1512]], "relaxed_in": "r²SCAN", "starting_structure": "a calculated one from the Alexandria database"}, "values": {"mean_charges_e": {"Ag": 0.24, "Nb": 1.37, "Se": -0.81}, "mean_basin_volumes_Å3": {"Ag": 24.8, "Nb": 14.4, "Se": 24.0}}, "ground_state": {"method": "r²SCAN", "program": "our DFT code", "energy_above_hull_meV_per_atom": 57, "magnetic_order": "none"}, "run_times": {"this_property": ["Our DFT code, r²SCAN single point with Bader charges (8 atoms, 588 k-points): 15 s on 4 vCPUs (AMD EPYC)."]}}